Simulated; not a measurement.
{"formula": "Sc11Rh4Al9", "space_group": "Cmmm", "property": "electric field gradients and quadrupole couplings", "method": {"name": "r²SCAN", "program": "dft", "known_error": "In our tests on 74 crystals, 83 quadrupole couplings of various elements lay typically 10% from the measured ones, and within 25% four times in five, though small ones can be far off."}, "notes": ["The gradients are for atoms at rest. Vzz is the tensor's principal value of largest size. A coupling is the size of eQVzz/h, for the isotope's tabulated quadrupole moment Q (Stone, IAEA, INDC(NDS)-0833, 2021). A site's number counts its element's sites in the structure's order."], "caution": "Some of these results are doubtful; see the notes after them.", "values": {"sites": {"Sc1": {"Vzz_1e21_V_per_m2": -1.82, "asymmetry": 0.88, "isotope": "45Sc", "quadrupole_coupling_size_MHz": 9.67, "highest_NQR_line_MHz": 1.9}, "Sc2": {"Vzz_1e21_V_per_m2": 4.2, "asymmetry": 0.01, "isotope": "45Sc", "quadrupole_coupling_size_MHz": 22.4, "highest_NQR_line_MHz": 4.79}, "Sc3": {"Vzz_1e21_V_per_m2": 0.36, "asymmetry": 0.91, "isotope": "45Sc", "quadrupole_coupling_size_MHz": 1.92, "highest_NQR_line_MHz": 0.376}, "Sc4": {"Vzz_1e21_V_per_m2": 4.27, "asymmetry": 0.02, "isotope": "45Sc", "quadrupole_coupling_size_MHz": 22.7, "highest_NQR_line_MHz": 4.87}, "Sc5": {"Vzz_1e21_V_per_m2": 2.52, "asymmetry": 0.11, "isotope": "45Sc", "quadrupole_coupling_size_MHz": 13.4, "highest_NQR_line_MHz": 2.87}, "Rh": {"Vzz_1e21_V_per_m2": 12.9, "asymmetry": 0.78}, "Al1": {"Vzz_1e21_V_per_m2": 2.15, "asymmetry": 0.01, "Vzz_axis": "along c (towards a neighbouring Al)", "isotope": "27Al", "quadrupole_coupling_size_MHz": 7.62, "highest_NQR_line_MHz": 2.29}, "Al2": {"Vzz_1e21_V_per_m2": 1.71, "asymmetry": 0.84, "Vzz_axis": "along c", "isotope": "27Al", "quadrupole_coupling_size_MHz": 6.06, "highest_NQR_line_MHz": 1.65}, "Al3": {"Vzz_1e21_V_per_m2": -1.97, "asymmetry": 0.59, "Vzz_axis": "towards a neighbouring Rh", "isotope": "27Al", "quadrupole_coupling_size_MHz": 6.98, "highest_NQR_line_MHz": 1.98}}}, "structure": {"cell": {"a": 13.508, "b": 20.27, "c": 3.275}, "sites": [["Sc", "2a", 0, 0, 0], ["Sc", "4g", 0.307, 0, 0], ["Sc", "4i", 0, 0.1605, 0], ["Sc", "4i", 0, 0.3728, 0], ["Sc", "8p", 0.2378, 0.173, 0], ["Rh", "8q", 0.1566, 0.3973, 0.5], ["Al", "2c", 0.5, 0, 0.5], ["Al", "8q", 0.1023, 0.2657, 0.5], ["Al", "8q", 0.1466, 0.0698, 0.5]], "relaxed_in": "r²SCAN", "starting_structure": "a calculated one from the Alexandria database"}, "ground_state": {"method": "r²SCAN", "program": "dft", "energy_above_hull_meV_per_atom": 23, "magnetic_order": "none"}, "notes_on_the_results": {"notes": ["By Löwdin's projections, Al1's p orbital along the axis of Vzz holds 0.73 electrons, and the two across it 0.93 each on average; Al2's p orbital along the axis of Vzz holds 0.78 electrons, and the two across it 0.90 each on average; Al3's p orbital along the axis of Vzz holds 0.93 electrons, and the two across it 0.81 each on average. These counts move charge from anions to cations, so they compare only between sites with like neighbours, and to about 0.03 electron. In our tests such counts followed large changes of a gradient, but not always those of about 10%.", "At Sc1, Sc2, Sc3, Sc4, Sc5 and Rh, a coarser mesh of k-points may change the gradient by up to a quarter, or by 0.04 × 10²¹ V/m² where it is small.", "Where the asymmetry is near 1, Vzz's sign and axis say little."]}, "run_times": {"this_property": ["r²SCAN single point with electric field gradients, 2 runs (24 atoms): 19 s (192 k-points) and 27 s (480 k-points) on 16 vCPUs (AMD EPYC).", "r²SCAN single point (24 atoms, 192 k-points): 22 s on 16 vCPUs (AMD EPYC).", "Together these used 18 vCPU-minutes."]}}